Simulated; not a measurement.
{"formula": "BaLa2O4", "space_group": "Pnma", "property": "point defect", "of": {"defect": "O vacancy", "site": ["O", "4c", 0.4915, 0.25, 0.2837]}, "method": {"name": "DD-RSH-CAM supercell at one k-point, with the atoms held where r²SCAN left them after a search in PBEsol, and corrected for its size", "program": "VASP 6.6.1, with our DFT code for the band gap and the permittivities, and pydefect 0.10.1 for the correction", "known_error": "Seven anion vacancies' levels were 0.2 eV from measured ones on average."}, "notes": ["In our tests on nine oxides of Zn, Cd or main-group metals, DD-RSH-CAM's gap was always wider than the measured one, by 0.7 eV on average. So this gap may be too wide, and levels may lie nearer one edge or both than is given.", "The remaining notes are on the crystal's structure and ground state.", "The gap in r²SCAN is typically 20 to 30% too narrow, by our tests."], "caution": "Some of these results are doubtful; see the notes after them.", "values": {"host_band_gap_eV": 5.71, "stable_charges": [2, 1, 0], "further_charges_may_be_stable": true, "transition_levels": [{"charges": "+2/+1", "above_valence_band_eV": 3.84, "below_conduction_band_eV": 1.87}, {"charges": "+1/0", "above_valence_band_eV": 5.08, "below_conduction_band_eV": 0.63}]}, "structure": {"cell": {"a": 10.715, "b": 3.703, "c": 12.652}, "sites": [["Ba", "4c", 0.2508, 0.25, 0.1456], ["La", "4c", 0.0733, 0.25, 0.8851], ["La", "4c", 0.0844, 0.25, 0.3886], ["O", "4c", 0.0684, 0.25, 0.5778], ["O", "4c", 0.2852, 0.25, 0.8219], ["O", "4c", 0.3726, 0.25, 0.5164], ["O", "4c", 0.4915, 0.25, 0.2837]], "relaxed_in": "r²SCAN", "starting_structure": "a calculated one from the Materials Project"}, "ground_state": {"method": "r²SCAN", "program": "our DFT code", "energy_above_hull_meV_per_atom": 0, "magnetic_order": "none"}, "notes_on_the_results": {"notes": ["Charges from +2 to 0 were calculated, in a supercell of 84 atoms whose images lie 10.7 Å apart. There, at one mean-value k-point, away from Γ, VASP relaxed eight defect structures with PBEsol, and then, with r²SCAN, the best at each charge that the defect held. A relaxation stops, often at its first step in the second functional, once it is predicted to gain under 4 meV more in the first or 8 meV in the second, and that gain is counted. One that runs out of steps may have up to 50 meV left. The size correction (after Kumagai and Oba) uses a static permittivity of 24 to 32 by axis. Of three sites it is on the one that is lowest at a charge of +2, by 0.05 and 0.50 eV in PBEsol. Its other charges were started only there, and on another site its levels may differ. Of the four sites that O has, only three were calculated.", "VASP then ran DD-RSH-CAM on three of the defect's structures and on the perfect cell, with the atoms held. Those are the states that were stable in r²SCAN or might become so, and the hybrid hasn't tested any other charge. The valence-band top is the perfect cell's highest level, moved by r²SCAN's step from its k-point to the true top, and the gap of 5.7 eV is DD-RSH-CAM's by our DFT code. DD-RSH-CAM's share of exact exchange falls from 100% at short range to 24% at long range, which is the inverse of the crystal's electronic permittivity, and is half way between at 0.4 Å.", "As the Fermi level rises through the gap, the defect's charge goes from +2 to +1, then 0. (+2/+1) lies 3.84 eV above the valence-band top and 1.87 eV below the conduction-band bottom. (+1/0) lies 5.08 eV above the valence-band top and 0.63 eV below the conduction-band bottom. No negative state was found to be stable in the gap.", "Counting from the valence-band top, the study from r²SCAN's energies, in HSE06's gap of 4.5 eV, has (+2/+1) at 3.09 eV; (+1/0) at 4.31 eV. That puts (+2/+1) 1.45 eV and (+1/0) 0.24 eV below HSE06's conduction-band bottom.", "At a charge of +2, its 3 nearest La (at first 2.36 to 2.40 Å away) move by 0.1 to 0.3 Å outwards. At a charge of +1, with one unpaired electron and 77% of the atoms' spin on three La and two Ba, its 3 nearest La (at first 2.36 to 2.40 Å away) move about 0.1 Å outwards. At a charge of 0, its 3 nearest La (at first 2.36 to 2.40 Å away) move about 0.05 Å outwards.", "At a charge of +2, DD-RSH-CAM leaves a force of 0.7 eV/Å, net of any in the perfect cell, on an atom, so that state might gain up to some tenths of an eV by relaxing.", "Much of the conduction-band bottom lies on La, whose 4f levels r²SCAN misplaces, so the defect's levels are less sure than usual. No run was made at a negative charge, since the search stops where PBEsol shows no level of the defect's own for more electrons, so such a state isn't ruled out.", "The remaining notes are on the crystal's structure and ground state.", "Learned potentials relaxed some other structures of this formula and put them higher, and DFT didn't calculate them, so one may still be lower."]}, "run_times": {"this_property": ["Our DFT code, r²SCAN DFPT permittivity and Born charges with their ground state (28 atoms, 20 k-points, further k-points of its own for the field's response): 27 s on 16 vCPUs (AMD EPYC).", "Our DFT code, RPA@r²SCAN dielectric matrix at one q-point with its ground state (28 atoms, 3 k-points, 2,094 empty bands, 100 eV screening cutoff): 95 s on 16 vCPUs (AMD EPYC).", "Our DFT code, DD-RSH-CAM single point (28 atoms, 12 k-points): 3.2 min on 16 vCPUs (AMD EPYC).", "Our DFT code, DD-RSH-CAM's screened stand-in single point with band energies (28 atoms, 12 k-points, bands at 2 k-points): 4.5 min on 16 vCPUs (AMD EPYC).", "Our DFT code, r²SCAN single point (28 atoms, 20 k-points): 31 s on 4 vCPUs (AMD EPYC).", "Our DFT code, HSE06 single point with band energies (28 atoms, 12 k-points, bands at 2 k-points): 4.3 min on 16 vCPUs (AMD EPYC).", "Our DFT code, r²SCAN single point with band energies (28 atoms, 48 k-points, bands at 4 k-points): 13 s on 16 vCPUs (AMD EPYC).", "Our DFT code, r²SCAN DFPT Γ-point phonons, permittivity and Born charges with their ground state (28 atoms, 20 k-points, further k-points of its own for the field's response): 88 s on 16 vCPUs (AMD EPYC).", "pydefect, finite-size charge corrections, 10 runs: 2 to 3 s each on 4 vCPUs, summing to 25 s.", "Its runs, timed or not, include those on the perfect crystal, and the semilocal search for the defect's structures."]}}